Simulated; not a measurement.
{"formula": "TlYCl6", "space_group": "R-3", "property": "band gap", "method": {"name": "HSE06, without phonons or spin–orbit coupling, but for the values that name the coupling", "program": "dft", "known_error": "In our tests on 150 semiconductors to which it gave 1 to 4 eV, HSE06 missed the measured gap by 0.3 eV on average, and was up to about 1 eV too narrow in ionic ones."}, "notes": ["HSE06's band edges were sought on its k-mesh, at points where the ground state's bands lie at or near their edges, and where its own levels pointed to a narrower gap. So a place that symmetry doesn't fix is usually taken from those bands, and is only rough.", "The change that spin–orbit coupling makes to the gap is from HSE06 made self-consistent with it.", "Coordinates of k are in the reciprocal axes of the conventional cell."], "values": {"band_gap_eV": 3.25, "gap_type": "indirect", "valence_top_at": "near k = (0.11, 0.1, 0.05)", "conduction_bottom_at": "zone-boundary point k = (0, 0.5, 1)", "least_direct_gap_eV": 3.36, "least_direct_gap_at": "zone-boundary point k = (0, 0.5, 1)", "band_gap_with_spin_orbit_eV": 3.25, "least_direct_gap_with_spin_orbit_eV": 3.37}, "structure": {"cell": {"a": 6.388, "c": 17.886}, "sites": [["Tl", "3a", 0, 0, 0], ["Y", "3b", 0, 0, 0.5], ["Cl", "18f", 0.004, 0.3257, 0.7495]], "relaxed_in": "r²SCAN+rVV10", "starting_structure": "a calculated one from the Alexandria database"}, "ground_state": {"method": "r²SCAN+rVV10", "program": "dft", "energy_above_hull_meV_per_atom": 44, "band_gap_eV": 2.43, "band_gap_with_spin_orbit_eV": 2.42, "magnetic_order": "none"}, "run_times": {"this_property": ["HSE06 single point with band energies, 2 runs (8 atoms, bands at 2 k-points): 13 s (25 k-points) and 25 s (4×4×4 k-mesh) on 16 vCPUs (Intel Xeon).", "HSE06+SOC single point with band energies (8 atoms, 25 k-points, bands at 2 k-points): 62 s on 16 vCPUs (Intel Xeon).", "Together these used 27 vCPU-minutes."]}}